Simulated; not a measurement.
{"formula": "RhO2", "space_group": "P4_2/mnm", "property": "surface energy and work function", "of": {"face": "(1 0 1)", "termination": "O, with Rh at 0.78 Å beneath it as cut"}, "method": {"name": "r²SCAN on a slab", "program": "dft", "known_error": "In our r²SCAN tests on four faces of Fe and Ni, work functions were 0.25 to 1.0 eV too low, and Fe's mean surface energy matched measurement; other magnets' are untested."}, "notes": ["The slab was started in the crystal's magnetic order, and no other was tried at the face.", "The surface stress is rough: in our test on one face of a metal, it went from 0.8 to 1.9 N/m with the mesh and the thickness.", "The moments are sizes, for each element's outermost atoms, however deep those lie. Each is within a sphere whose radius is about 0.4 of its atom's shortest bond, so a change in that bond at the face changes the value by that alone.", "The cut breaks 16.3 Rh–O (1.98 Å) bonds per nm², for the two new faces together.", "The slab is bare and stoichiometric. A learned potential (PET-OMat) chose its cut and starting positions, from which r²SCAN relaxed it. A reconstruction may have been missed, and no other thickness was tried.", "The remaining notes are on the crystal's structure and ground state.", "Without a U, r²SCAN can turn an insulating oxide or halide with moments into a metal.", "r²SCAN can give a metal moments that are too large, or that the real one lacks, and can choose the wrong order."], "caution": "The crystal's structure or ground state is in some doubt; see the notes after the results.", "structure": {"cell": {"a": 4.495, "c": 3.089}, "sites": [["Rh", "2a", 0, 0, 0], ["O", "4f", 0.3063, 0.3063, 0]], "relaxed_in": "r²SCAN", "starting_structure": "a measured one from the Crystallography Open Database", "slab": {"atoms": 30, "thickness_A": 12.7, "surface_cell": {"a": 4.49, "b": 5.45, "gamma": 90.0}}}, "values": {"surface_energy_J_per_m2": 1.74, "work_function_eV": 5.78, "tensile_surface_stress_averaged_over_directions_N_per_m": 1.1, "outer_atoms_move_out_from_slab_middle_A": {"O": -0.07}, "moment_within_spheres_of_topmost_atoms_μB": {"Rh": 0.1}, "their_moment_within_spheres_in_the_crystal_μB": {"Rh": 0.32}}, "ground_state": {"method": "r²SCAN", "program": "dft", "energy_above_hull_meV_per_atom": 0, "magnetic_order": "ferromagnetic", "kind_of_order_is_decided_in_this_method": false}, "notes_on_the_results": {"notes": ["The remaining notes are on the crystal's structure and ground state.", "The magnetic order is undecided, since the lowest states are too close to rank with confidence.", "The ground state leaves out spin–orbit coupling, which is strong on Rh, and can change or remove the moments, and with them the order and any gap."]}, "run_times": {"this_property": ["The learned potential PET-OMat, first guess at the structure, which DFT may not use (6 atoms): 11 s on 4 vCPUs (AMD EPYC).", "The learned potential PET-OMat, screening and relaxations of candidate slabs, 3 runs (at most 96 atoms): from 46 s (1 face) to 2.6 min (13 faces) on 16 vCPUs, summing to 4.7 min.", "r²SCAN relaxation in a fixed cell, 3 runs (spin-polarised, cell with vacuum): from 40 s (24 atoms, 72 k-points, 4 steps) to 62 s (30 atoms, 63 k-points, 5 steps) on 16 vCPUs (AMD EPYC), summing to 2.4 min.", "r²SCAN single point, 6 runs (spin-polarised): from 14 s (6 atoms, 3,510 k-points) to 68 s (30 atoms, 130 k-points, cell with vacuum) on 16 vCPUs (AMD EPYC), summing to 4.1 min.", "Together these used 3.0 vCPU-hours.", "These runs were for 3 cuts of its faces together."]}}